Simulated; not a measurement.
{"formula": "TiCrC2", "space_group": "P6_3/mmc", "property": "a calculation that gave no result", "of": {"calculation": "magnetocrystalline anisotropy", "settings": {"functional": "r2SCAN", "self-consistent": false}}, "method": {"name": "magnetocrystalline anisotropy, for the crystal as relaxed in r²SCAN", "program": "dft"}, "notes": ["The remaining notes are on the crystal's structure and ground state.", "r²SCAN puts the magnetic metals Cr, Fe and Co too low in energy beside many of their compounds, so one that has been made can seem unstable, most of all where that element is among its competing phases."], "caution": "The crystal's structure or ground state is in some doubt; see the notes after the results.", "structure": {"cell": {"a": 2.941, "c": 9.715}, "sites": [["Ti", "2a", 0, 0, 0], ["Cr", "2c", "1/3", "2/3", 0.25], ["C", "4f", "1/3", "2/3", 0.6326]], "relaxed_in": "r²SCAN", "starting_structure": "a calculated one from the Alexandria database"}, "ground_state": {"method": "r²SCAN", "program": "dft", "energy_above_hull_meV_per_atom": 60, "magnetic_order": "antiferromagnetic"}, "notes_on_the_results": {"notes": ["The anisotropy is not settled, since the spins' response to spin–orbit coupling comes out unstable. An unstable response may be the method's fault, or the calculated collinear order may be no minimum.", "The remaining notes are on the crystal's structure and ground state.", "DFT often gives a metal weak moments that the real one lacks, so this one's may not be real."]}, "run_times": {"this_calculation": ["r²SCAN single point with force-theorem magnetic anisotropy, stopped by an error, 3 runs (32 atoms, 128 k-points, spin-polarised): 2.5 to 7.9 min each on 16 vCPUs (AMD EPYC), summing to 13 min."]}}